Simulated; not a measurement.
{"material": "amorphous SiO₂/largely crystalline HfO₂ with an oxide layer of 75% Nb and 25% La", "family": "dipole layers between amorphous silica and largely crystalline hafnia", "design": {"dopant": "Nb", "codopant": "La", "share": 25}, "added_cations_1e14_per_cm2": {"La": 1.81, "Nb": 5.44}, "method": "Learned potentials made this structure. NEP89 quenched the two films, and PET-MAD relaxed them, and then, with every mass set to 25 u, melted the middle of the stack at 5000 K, held it at 3200 K for 4.5 ps, cooled it to 1400 K in 9 ps and then to 100 K, and relaxed it. r²SCAN at 500 eV (PAW, Γ point, dipole correction) then relaxed it for up to 12 steps, towards 0.12 eV/Å. Atoms tagged 0 stayed where the potentials put them, and those tagged 2 moved as one body. The undoped stacks' and crystalline oxides' values were calculated beforehand in the DFT code, with the same PAW files. A threshold shift is the vacuum step of a blank, which is the same stack with a layer of HfO₂, less this stack's.", "check_against_measurements": "This method missed its check: for six elements, differences between mean shifts were 0.32 V off, where 0.25 was allowed and predicting no change gives 0.44. That supports a large change's direction, and not its size. The other quantities are unchecked. No measured shift was compared for Nb.", "limits": "There is no silicon channel, gate metal or fixed charge, and the layer was put at the interface by hand. The potentials have no explicit long-range electrostatics. PET-MAD's energies favour large dipoles more than r²SCAN's do, so it probably exaggerates differences between layers. The slab's free faces can set its gap. The melt's height is fixed by an assumed volume for each oxide, which the added thickness mostly repeats.", "note": "This is one small glass. Its step scatters from glass to glass by 0.6 to 1.2 V, depending on the layer, so only the mean of many is a prediction. A state's shares are as the DFT code divides it among the atoms, and another division would give other shares.", "zero_of_the_shifts": "The blank only adds HfO₂ to HfO₂, which should shift nothing, yet its vacuum step lies 0.26 ± 0.05 V from that of the stack with no layer, for an unknown cause. So the zero of these shifts is unsure by about that much, and those from the blank were mostly more negative than the measured ones. This layer's mean shift is negative from the blank and positive from the stack with no layer, so the calculation doesn't show which way it moves a threshold.", "threshold_shift_of_all_cells_V": {"mean": -0.256, "standard_error": 0.071, "cells": 127, "mean_from_the_stack_with_no_layer": 0.009}, "r2SCAN": {"vacuum_step_hafnia_less_silica_eV": -1.563, "slab_gap_eV": 3.299, "highest_filled_state_shares": {"O": 0.95, "Si": 0.0, "Hf": 0.04, "Nb": 0.01, "La": 0.0}, "lowest_empty_state_shares": {"O": 0.31, "Si": 0.01, "Hf": 0.03, "Nb": 0.63, "La": 0.01}, "threshold_shift_V": -0.214, "largest_force_left_eV_per_angstrom": 0.064, "dopants": {"La": {"effective_coordination_number": 5.16, "oxygen_bond_angstrom": 2.411, "share_of_its_oxygens_on_Si": 0.18, "share_of_its_oxygens_on_Hf": 0.73}, "Nb": {"effective_coordination_number": 4.62, "oxygen_bond_angstrom": 1.91, "share_of_its_oxygens_on_Si": 0.32, "share_of_its_oxygens_on_Hf": 0.52}}, "Si_O_Si_bridges": 42, "oxygens_on_one_Si": 12, "O_O_bonds": 0}, "structure_from_the_learned_potentials": {"cell_angstrom": [10.5, 10.5, 30.0], "elements": "O O Si O Si Si Si O O O O Si O O O O O O O Si O Si O Si O Si Si O O Si O Si O O O O O Si O O Si O Si Si O O Si O O O O Si Si O O O Si O Si O O O O O O O O Si O Si Si O O O O O Hf O O Hf Hf Hf O O Hf O O O O O Hf O O Hf Hf Hf Hf O O O O O Hf O Hf O O O Hf O O O O O O O Hf Hf Hf Hf Hf O Hf Hf O O O O O O Hf O O Hf O O O Hf O O Hf O O O Nb La O Nb O O O O O O O O O Nb Nb Nb O O La O O O Nb O O O", "tags": "10101110010010010110101010010010010000111011101000000100111001110110001011212111111121122221121212111121122121122222111111212111111121111221111111111111111111111111111111", "positions_angstrom": [[3.566, 1.201, 9.918], [4.858, 1.587, 7.582], [4.942, 6.818, 9.47], [4.294, 5.002, 6.66], [0.662, 3.321, 11.278], [2.269, 0.707, 10.755], [2.515, 7.053, 13.63], [9.667, 4.363, 6.065], [8.791, 8.791, 8.208], [1.606, 9.89, 10.1], [9.619, 6.216, 7.728], [8.195, 3.984, 6.686], [4.141, 5.739, 10.374], [8.882, 0.385, 5.113], [7.023, 5.058, 6.329], [9.886, 3.715, 10.384], [2.601, 3.229, 5.849], [2.63, 0.428, 12.358], [7.717, 2.122, 10.267], [2.325, 1.642, 5.95], [9.295, 2.917, 15.169], [7.65, 1.052, 5.959], [4.14, 7.156, 14.086], [9.894, 7.629, 8.464], [5.525, 9.015, 12.778], [5.708, 5.776, 6.917], [1.197, 8.036, 6.189], [0.06, 9.691, 12.097], [0.794, 8.129, 7.786], [0.125, 5.529, 6.634], [5.703, 7.978, 10.342], [8.999, 10.402, 8.214], [2.305, 1.253, 7.553], [2.462, 6.746, 12.056], [0.942, 1.291, 5.207], [7.701, 0.554, 7.511], [5.988, 5.991, 8.505], [3.509, 1.893, 8.459], [0.885, 7.965, 16.642], [5.965, 1.719, 12.248], [3.05, 5.326, 11.503], [0.524, 9.231, 5.336], [6.566, 8.726, 11.526], [5.315, 8.3, 14.245], [0.243, 3.106, 12.842], [8.339, 3.732, 8.282], [9.707, 2.197, 13.722], [3.242, 3.494, 8.469], [4.696, 9.592, 7.025], [5.389, 7.23, 6.256], [7.774, 2.646, 5.906], [4.857, 0.524, 6.324], [4.173, 8.086, 6.933], [7.548, 4.745, 10.665], [3.883, 7.493, 8.427], [3.593, 0.827, 5.341], [8.358, 3.558, 9.883], [3.584, 7.756, 16.854], [0.059, 9.467, 10.507], [1.544, 5.079, 7.294], [6.196, 0.616, 5.426], [1.207, 1.908, 10.732], [3.698, 4.555, 12.753], [10.216, 7.905, 10.058], [0.556, 6.672, 5.568], [9.555, 0.052, 9.751], [1.793, 4.441, 11.003], [10.387, 0.167, 5.693], [2.803, 8.039, 6.072], [2.924, 4.26, 7.064], [7.364, 1.289, 11.628], [10.269, 0.291, 7.304], [4.984, 2.799, 21.617], [8.639, 1.012, 22.039], [6.068, 4.517, 23.063], [6.666, 6.451, 17.218], [1.793, 6.263, 24.04], [4.966, 6.228, 21.509], [6.714, 8.253, 19.614], [1.606, 6.383, 20.265], [10.395, 9.267, 17.698], [3.38, 9.776, 16.76], [7.252, 1.104, 18.285], [8.454, 8.1, 21.987], [9.478, 1.014, 23.817], [7.617, 2.813, 20.424], [2.371, 10.47, 15.081], [6.066, 1.016, 23.07], [8.264, 2.764, 24.164], [3.123, 8.015, 24.001], [6.956, 6.269, 22.445], [6.708, 7.737, 14.765], [3.104, 7.987, 20.31], [1.794, 9.76, 24.043], [4.051, 8.001, 22.205], [6.957, 2.765, 22.445], [1.652, 2.531, 20.288], [8.262, 6.258, 24.16], [4.152, 1.183, 16.739], [9.041, 7.589, 17.97], [0.56, 4.891, 16.965], [0.499, 0.732, 20.404], [9.48, 4.515, 23.805], [3.107, 1.055, 20.295], [8.632, 4.425, 19.782], [3.119, 1.012, 23.991], [0.042, 2.756, 23.101], [7.04, 1.15, 15.263], [6.957, 9.766, 22.448], [8.52, 4.492, 22.064], [2.501, 6.385, 22.189], [8.262, 9.76, 24.17], [0.041, 6.262, 23.104], [0.04, 9.76, 23.113], [6.066, 8.016, 23.072], [0.754, 4.51, 24.877], [3.959, 4.488, 22.131], [4.078, 1.022, 22.188], [2.014, 9.808, 20.114], [8.127, 4.511, 15.682], [0.101, 3.017, 17.275], [7.679, 7.621, 11.975], [9.479, 8.015, 23.813], [8.88, 7.666, 19.962], [3.121, 4.516, 23.989], [2.491, 6.08, 18.576], [4.785, 9.48, 15.179], [2.526, 9.741, 22.171], [10.118, 5.887, 20.061], [4.49, 9.631, 18.634], [3.136, 2.857, 16.647], [4.971, 9.729, 21.655], [0.753, 1.015, 24.887], [8.909, 1.131, 19.989], [1.981, 2.83, 18.348], [6.983, 0.213, 20.588], [2.451, 4.463, 20.619], [1.792, 2.761, 24.038], [0.752, 8.009, 24.885], [8.96, 9.709, 19.292], [1.9, 6.297, 16.631], [7.522, 6.05, 20.363], [10.426, 0.817, 14.224], [2.539, 2.632, 22.214], [4.502, 4.804, 14.522], [4.869, 1.038, 14.015], [8.566, 4.027, 17.659], [7.829, 7.586, 16.396], [8.464, 4.866, 13.538], [1.599, 8.335, 13.865], [10.161, 2.98, 19.564], [8.895, 6.326, 15.591], [9.729, 1.02, 17.463], [5.875, 5.581, 13.039], [1.43, 2.506, 15.89], [9.046, 9.394, 16.091], [8.527, 1.695, 12.722], [6.29, 9.94, 18.986], [1.288, 10.19, 13.588], [7.974, 0.453, 16.611], [3.947, 3.042, 14.693], [6.206, 4.346, 15.233], [4.745, 6.926, 18.6], [2.144, 5.854, 14.62], [1.786, 10.058, 18.08], [7.245, 10.17, 11.231], [7.479, 5.72, 12.299], [3.762, 4.897, 16.395], [6.818, 9.395, 17.151], [0.522, 8.288, 19.821]]}, "structure_after_r2SCAN": {"cell_angstrom": [10.5, 10.5, 30.0], "elements": "O O Si O Si Si Si O O O O Si O O O O O O O Si O Si O Si O Si Si O O Si O Si O O O O O Si O O Si O Si Si O O Si O O O O Si Si O O O Si O Si O O O O O O O O Si O Si Si O O O O O Hf O O Hf Hf Hf O O Hf O O O O O Hf O O Hf Hf Hf Hf O O O O O Hf O Hf O O O Hf O O O O O O O Hf Hf Hf Hf Hf O Hf Hf O O O O O O Hf O O Hf O O O Hf O O Hf O O O Nb La O Nb O O O O O O O O O Nb Nb Nb O O La O O O Nb O O O", "tags": "10101110010010010110101010010010010000111011101000000100111001110110001011212111111121122221121212111121122121122222111111212111111121111221111111111111111111111111111111", "positions_angstrom": [[3.514, 1.207, 9.926], [4.858, 1.587, 7.582], [4.917, 6.792, 9.462], [4.294, 5.002, 6.66], [0.569, 3.311, 11.265], [2.202, 0.716, 10.747], [2.394, 7.041, 13.55], [9.667, 4.363, 6.065], [8.791, 8.791, 8.208], [1.555, 9.887, 10.099], [9.619, 6.216, 7.728], [8.195, 3.984, 6.686], [4.074, 5.719, 10.332], [8.882, 0.385, 5.113], [7.023, 5.058, 6.329], [9.763, 3.704, 10.427], [2.601, 3.229, 5.849], [2.521, 0.425, 12.358], [7.61, 2.104, 10.216], [2.325, 1.642, 5.95], [9.144, 2.891, 15.122], [7.65, 1.052, 5.959], [4.01, 7.156, 13.998], [9.894, 7.629, 8.464], [5.438, 9.032, 12.734], [5.708, 5.776, 6.917], [1.197, 8.036, 6.189], [-0.039, 9.671, 12.082], [0.794, 8.129, 7.786], [0.125, 5.529, 6.634], [5.672, 7.94, 10.342], [8.999, 10.402, 8.214], [2.305, 1.253, 7.553], [2.35, 6.732, 11.975], [0.942, 1.291, 5.207], [7.701, 0.554, 7.511], [5.988, 5.991, 8.505], [3.509, 1.893, 8.459], [0.719, 7.917, 16.585], [5.865, 1.674, 12.197], [2.945, 5.316, 11.426], [0.524, 9.231, 5.336], [6.515, 8.712, 11.519], [5.172, 8.3, 14.18], [0.172, 3.094, 12.838], [8.339, 3.732, 8.282], [9.595, 2.191, 13.68], [3.242, 3.494, 8.469], [4.696, 9.592, 7.025], [5.389, 7.23, 6.256], [7.774, 2.646, 5.906], [4.857, 0.524, 6.324], [4.173, 8.086, 6.933], [7.412, 4.726, 10.63], [3.883, 7.493, 8.427], [3.593, 0.827, 5.341], [8.256, 3.548, 9.878], [3.421, 7.704, 16.785], [0.012, 9.459, 10.498], [1.544, 5.079, 7.294], [6.196, 0.616, 5.426], [1.126, 1.905, 10.711], [3.563, 4.522, 12.68], [10.197, 7.896, 10.057], [0.556, 6.672, 5.568], [9.524, 0.058, 9.752], [1.681, 4.438, 10.935], [10.387, 0.167, 5.693], [2.803, 8.039, 6.072], [2.924, 4.26, 7.064], [7.271, 1.268, 11.58], [10.269, 0.291, 7.304], [4.744, 2.758, 21.543], [8.396, 0.974, 21.976], [5.818, 4.475, 22.994], [6.498, 6.407, 17.155], [1.544, 6.221, 23.971], [4.725, 6.186, 21.43], [6.522, 8.202, 19.541], [1.389, 6.343, 20.186], [10.219, 9.201, 17.642], [3.209, 9.728, 16.723], [7.077, 1.066, 18.2], [8.202, 8.058, 21.917], [9.229, 0.972, 23.749], [7.382, 2.775, 20.361], [2.169, 10.443, 15.097], [5.817, 0.974, 23.002], [8.015, 2.722, 24.096], [2.873, 7.973, 23.933], [6.706, 6.227, 22.376], [6.545, 7.717, 14.724], [2.868, 7.952, 20.246], [1.544, 9.718, 23.975], [3.802, 7.961, 22.142], [6.707, 2.724, 22.377], [1.425, 2.494, 20.214], [8.013, 6.217, 24.092], [3.98, 1.145, 16.69], [8.864, 7.537, 17.917], [0.377, 4.865, 16.892], [0.26, 0.687, 20.357], [9.23, 4.473, 23.736], [2.868, 1.007, 20.238], [8.415, 4.377, 19.71], [2.869, 0.97, 23.922], [-0.208, 2.715, 23.033], [6.927, 1.123, 15.188], [6.707, 9.724, 22.38], [8.275, 4.452, 22.003], [2.26, 6.334, 22.126], [8.012, 9.718, 24.102], [-0.209, 6.22, 23.036], [-0.209, 9.718, 23.044], [5.816, 7.974, 23.003], [0.504, 4.468, 24.809], [3.708, 4.446, 22.069], [3.836, 0.983, 22.126], [1.763, 9.77, 20.078], [7.932, 4.466, 15.62], [-0.078, 2.988, 17.198], [7.612, 7.607, 11.999], [9.229, 7.973, 23.745], [8.662, 7.615, 19.898], [2.871, 4.474, 23.921], [2.286, 6.049, 18.507], [4.602, 9.465, 15.113], [2.291, 9.694, 22.116], [9.898, 5.841, 20.006], [4.343, 9.572, 18.538], [2.958, 2.811, 16.589], [4.727, 9.69, 21.595], [0.503, 0.973, 24.818], [8.693, 1.09, 19.929], [1.776, 2.774, 18.284], [6.758, 0.171, 20.522], [2.228, 4.422, 20.537], [1.542, 2.72, 23.969], [0.502, 7.967, 24.816], [8.726, 9.677, 19.211], [1.737, 6.25, 16.552], [7.29, 5.994, 20.289], [10.274, 0.795, 14.185], [2.305, 2.605, 22.151], [4.301, 4.779, 14.462], [4.77, 1.032, 13.979], [8.378, 3.97, 17.595], [7.671, 7.536, 16.33], [8.283, 4.8, 13.499], [1.488, 8.314, 13.819], [9.942, 2.938, 19.522], [8.729, 6.268, 15.533], [9.579, 0.971, 17.399], [5.719, 5.573, 12.978], [1.254, 2.486, 15.821], [8.892, 9.334, 16.025], [8.434, 1.708, 12.656], [6.133, 9.893, 18.898], [1.158, 10.183, 13.567], [7.844, 0.414, 16.545], [3.754, 3.008, 14.639], [6.002, 4.323, 15.177], [4.566, 6.87, 18.544], [2.06, 5.813, 14.53], [1.611, 9.987, 18.046], [7.195, 10.146, 11.194], [7.335, 5.702, 12.267], [3.576, 4.852, 16.366], [6.676, 9.361, 17.072], [0.281, 8.25, 19.767]]}, "run_times": ["melt and quench of 2 cells with the learned potential PET-MAD, 64 runs (170 atoms): 2,543 to 5,488 s each on 4 vCPUs (AMD EPYC, Intel Xeon).", "r²SCAN relaxation, 128 runs (170 atoms): 110 to 845 s each on 16 vCPUs (AMD EPYC, Intel Xeon).", "HSE06 single point, 4 runs (170 atoms): 463 to 545 s each on 16 vCPUs (AMD EPYC)."]}